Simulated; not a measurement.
{"formula": "Sc6Ni5Ru", "space_group": "Cmmm", "property": "Mössbauer parameters", "of": {"nucleus": "99Ru"}, "method": {"name": "r²SCAN", "program": "dft", "known_error": "In our tests its isomer shifts missed 11 measured ones by 0.06 mm/s on average, of a range of 1.9."}, "notes": ["The parameters are for atoms at rest. Velocities are for the γ ray of 89.4 keV. The coupling is eQVzz, for the excited level's tabulated quadrupole moment Q of +231 mb (Stone, IAEA, INDC(NDS)-0833, 2021).", "The isomer shift is against Ru metal, from the density at the nucleus by a straight line that is fitted to the measured shifts of 11 sites. Four of those are complex ions, which we calculated in salts of our own choice. We haven't compared this nucleus's calculated couplings with measured ones."], "structure": {"cell": {"a": 4.482, "b": 13.433, "c": 6.263}, "sites": [["Sc", "4k", 0, 0, 0.2489], ["Sc", "8n", 0, 0.3329, 0.2493], ["Ni", "2b", 0.5, 0, 0], ["Ni", "4i", 0, 0.1671, 0], ["Ni", "4j", 0, 0.1656, 0.5], ["Ru", "2c", 0.5, 0, 0.5]], "relaxed_in": "r²SCAN", "starting_structure": "a calculated one from the Alexandria database"}, "values": {"sites": {"Ru": {"isomer_shift_mm_per_s": 0.11, "quadrupole_coupling_mm_per_s": -0.07, "Vzz_1e21_V_per_m2": -0.92, "asymmetry": 0.07, "Vzz_axis": "along c"}}}, "ground_state": {"method": "r²SCAN", "program": "dft", "energy_above_hull_meV_per_atom": 6, "magnetic_order": "none"}, "notes_on_the_results": {"notes": ["By Löwdin's projections, Ru's d orbitals hold 7.65 electrons, and dxy + dx²−y² − (dxz + dyz)/2 − dz² is +0.03, with z along the axis of Vzz. These counts move charge from anions to cations, so they compare only between sites with like neighbours, and to about 0.03 electron. A positive imbalance makes Vzz more positive, but uneven p orbitals, which aren't counted, often outweigh it."]}, "run_times": {"this_property": ["r²SCAN single point with electric field gradients, 2 runs (12 atoms): 15 s (480 k-points) and 25 s (960 k-points) on 16 vCPUs (AMD EPYC).", "r²SCAN single point (12 atoms, 480 k-points): 20 s on 16 vCPUs (AMD EPYC).", "Together these used 16 vCPU-minutes."]}}